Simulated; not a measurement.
{"defect": "interstitial H", "place": "3.8 Å inside the electrode from interface 1", "stack": "monoclinic HfO₂(010) between W(110) electrodes", "series": ["Interstitial H, in a stack of monoclinic HfO₂(010) between W(110) electrodes, by its depth", "Interstitial H inside the electrode, for monoclinic HfO₂ between electrodes, by the electrode"], "model": "The clean cell has 243 atoms and an area of 107 Å², with sides of 10.6 and 10.2 Å. It repeats the electrode and the oxide with no vacuum, so it's a shorted capacitor with two interfaces, whose outer planes of metal are 21.1 Å apart. The electrode is 5 atomic planes of bcc W(110). It's strained by +1.9% and −1.6% in the plane, to fit the oxide, which has r²SCAN's lattice. The oxide has its exact formula, with no further oxygen for the electrode. From interface 1 to 2, its planes of 8 cations have 8, 16, 16, 16, 16, 16, 16 and 8 O atoms before, between and after them. The learned potential PET-MAD annealed its faces from 2200 K, with springs that kept the electrode whole and the layers from mixing. r²SCAN took the lowest of 3 such stacks, tried 14 local disturbances on it (none of the last round lowered it by over 0.06 eV), and relaxed its atoms and period. It is one model, and a real interface has many structures.", "method": "Plane-wave PAW DFT, with waves that fade out about a cutoff of 510 eV and end at 561, a shifted 2×2×1 k-mesh and 0.2 eV of Gaussian smearing, extrapolated to none. The meta-GGA r²SCAN relaxed all the atoms. The screened hybrid HSE06, the meta-GGA LAK and the GGA PBEsol are single points on its structures. Each functional's last run had a search for lower electronic states, and a free spin unless a note says otherwise. A hybrid gives the oxide the widest gap of these, and is the least suited to the metal. The learned potential PET-MAD tried it in 14 voids of this region, and relaxed 21 more starts around the best. r²SCAN relaxed 5 of the resulting forms. Before r²SCAN's lowest form was chosen, another learned potential relaxed 64 distortions of the best so far, and r²SCAN relaxed 3 of the new forms that it gave. The lattice is the clean stack's. Every formation energy includes r²SCAN's step to a 4×4×1 mesh, which is −0.01 eV. The oxide's band edges are its bulk's in the same functional, lined up by the potential at its inner atoms. The cell is neutral, so any charge on the defect comes from the electrodes, whose Fermi level sets it. Every value is for this cell's 9.4 × 10¹³ defects per cm², with no correction to a lone defect. Inside the oxide that density favours smaller charges, lowers a positive defect's levels and raises a negative one's. No value has vibrations or temperature.", "known_errors": "Against 10 measured barriers for electrons, in stacks with stoichiometric interfaces, HSE06 was 1.34 eV off on average (42% of their size), mostly too low. That failed our check, as it did no better between like cases than predicting no change. Against 8 measured barriers for electrons, in stacks with oxidised interfaces, HSE06 was 0.80 eV off on average (25% of their size), mostly too low. That failed our check, as it did no better between like cases than predicting no change. A defect's shift of the barrier had the measured sign in 9 of 9 cases in HSE06, as a median over sites, though 7 of those medians were under 0.1 eV. No formation energy or size of a shift was checked. Where this model's barriers differ from a real gate's, a defect inside the oxide can take another charge there, and its energy differs by about its charge times that. In r²SCAN, doubling the cell's area (at one k-point) lowered the formation energies of charged defects inside the oxide by 0.07 to 0.21 eV in HfO₂ (four cases, averaging 3.5% of their mean size) and by 0.4 to 0.5 eV in SiO₂ (three, 23%). It moved two in amorphous Al₂O₃ by −0.1 and +0.7 eV, the second of which had rebuilt the small cell's glass, and two at an interface by up to 0.06 eV. A harder search, from other random starts, agreed within 0.02 eV in 22 of 23 sampled cases, and lowered one O vacancy in a glass by 1.4 eV (23%). Both used only PET-MAD. Further starts from another learned potential lowered 5 of 50 cases by over 0.1 eV, by a median of 0.4 eV (19%) and up to 4.8, and the method says whether this case had those. No search annealed, so a lower form can still be missed, above all in a glass.", "conventions": "A formation energy exchanges atoms with H₂ molecules. Edges and peaks count from the Fermi level, and the near atoms' places from the defect, with z rising through the oxide from interface 1 to 2. The barrier runs from the Fermi level to the oxide's conduction edge. The bands' shift fades towards a far electrode because the two are shorted. The barrier's shift follows that of the bands back to the nearer interface, and a positive one raises the electrode's effective work function.", "formation_energy_eV": {"HSE06": 0.78, "LAK": 0.97, "r²SCAN": 0.79, "PBEsol": 0.57}, "electron_barrier_of_the_clean_interface_eV": {"HSE06": 1.43, "LAK": 1.17, "r²SCAN": 1.04, "PBEsol": 0.79}, "shift_of_that_barrier_eV": {"HSE06": -0.02, "LAK": -0.02, "r²SCAN": -0.02, "PBEsol": -0.02}, "agreement_of_the_functionals": {"formation_energy": "the same sign in all, with a spread of 0.40 eV, or 51% of its mean size", "shift_of_the_barrier": "within 0.02 eV of zero in all, with a spread of 0.00 eV"}, "relaxed_structure": {"r²SCAN": {"bonds_angstrom": {"H244": {"W43": 1.85, "W47": 1.85, "W32": 1.86, "W31": 1.86}}, "largest_move_of_a_host_atom_angstrom": {"within 5 Å": 0.09, "beyond": 0.02}, "near_atoms_angstrom": {"H244": [0.0, 0.0, 0.0], "W43": [1.62, -0.58, -0.68], "W47": [0.34, 0.47, 1.76], "W32": [-0.91, 1.48, -0.65], "W31": [-1.17, -1.27, -0.68], "W46": [0.09, -2.26, 1.6], "W49": [-2.36, -0.26, 1.56], "W44": [1.83, 2.12, -0.6], "W17": [0.34, 0.43, -2.92], "W42": [1.29, -3.25, -0.65], "W59": [0.58, 3.12, 1.62], "W55": [2.79, -1.56, 1.57], "W50": [-2.07, 2.47, 1.62], "W56": [3.05, 1.12, 1.6], "W16": [0.09, -2.25, -2.93], "W35": [-3.59, 0.77, -0.67], "W19": [-2.37, -0.23, -2.94]}}}, "other_minima_without_the_electronic_search": {"r²SCAN": [{"eV_higher": 0.03, "bonded_to": "four W"}]}, "electrons": {"HSE06": {"oxide_edges_nearest_the_defect_in_the_clean_stack_eV": {"valence": -4.25, "conduction": 1.43}, "bader_charges": {"H244": -0.57, "W43": 0.08, "W47": 0.15, "W32": 0.09, "W31": 0.07}, "their_changes_from_the_clean_stack": {"W43": 0.08, "W47": 0.09, "W32": 0.08, "W31": 0.08}, "spin_on_the_near_atoms_muB": 0.0, "shift_of_the_oxide's_bands_eV_by_distance_from_that_interface": {"4 Å": -0.01, "7 Å": -0.02, "11 Å": -0.02, "14 Å": -0.02, "17 Å": -0.01}}, "LAK": {"oxide_edges_nearest_the_defect_in_the_clean_stack_eV": {"valence": -3.63, "conduction": 1.17}, "bader_charges": {"H244": -0.65, "W43": 0.09, "W47": 0.18, "W32": 0.1, "W31": 0.08}, "their_changes_from_the_clean_stack": {"W43": 0.09, "W47": 0.1, "W32": 0.09, "W31": 0.09}, "spin_on_the_near_atoms_muB": 0.03, "shift_of_the_oxide's_bands_eV_by_distance_from_that_interface": {"4 Å": -0.01, "7 Å": -0.02, "11 Å": -0.02, "14 Å": -0.02, "17 Å": -0.01}}, "r²SCAN": {"oxide_edges_nearest_the_defect_in_the_clean_stack_eV": {"valence": -3.54, "conduction": 1.04}, "bader_charges": {"H244": -0.58, "W43": 0.09, "W47": 0.16, "W32": 0.1, "W31": 0.08}, "their_changes_from_the_clean_stack": {"W43": 0.08, "W47": 0.09, "W32": 0.09, "W31": 0.08}, "spin_on_the_near_atoms_muB": 0.0, "shift_of_the_oxide's_bands_eV_by_distance_from_that_interface": {"4 Å": -0.01, "7 Å": -0.02, "11 Å": -0.02, "14 Å": -0.02, "17 Å": -0.01}}, "PBEsol": {"oxide_edges_nearest_the_defect_in_the_clean_stack_eV": {"valence": -3.19, "conduction": 0.79}, "bader_charges": {"H244": -0.51, "W43": 0.09, "W47": 0.14, "W32": 0.09, "W31": 0.08}, "their_changes_from_the_clean_stack": {"W43": 0.08, "W47": 0.09, "W32": 0.08, "W31": 0.08}, "spin_on_the_near_atoms_muB": 0.0, "shift_of_the_oxide's_bands_eV_by_distance_from_that_interface": {"4 Å": -0.01, "7 Å": -0.01, "11 Å": -0.02, "14 Å": -0.01, "17 Å": -0.01}}}, "run_times": ["survey of an interstitial's places with the learned potential PET-MAD (244 atoms): 79 s on 16 vCPUs (AMD EPYC).", "search of the defect's forms with the learned potential PET-MAD (244 atoms): 147 s on 16 vCPUs (AMD EPYC).", "relaxation with r²SCAN, 9 runs (243 to 244 atoms): 144 to 1,076 s each on 16 vCPUs (AMD EPYC, Intel Xeon, Intel Xeon 6975P-C, Intel Xeon Platinum 8259CL).", "single point with r²SCAN, 4 runs (243 to 244 atoms): 370 to 2,759 s each on 32 vCPUs (AMD EPYC, AMD EPYC 9755).", "relaxations with a learned potential, and not DFT (244 atoms): 9 s on one shared H100.", "single point with HSE06 (243 atoms): 525 s on one H200.", "run in the DFT code that needed a larger machine (244 atoms): 2,248 s on 60 vCPUs (Intel Xeon).", "single point with HSE06 (244 atoms): 870 s on one H100.", "single point with LAK, 2 runs (243 to 244 atoms): 4,608 to 5,208 s each on 32 vCPUs (AMD EPYC, AMD EPYC 9755).", "single point with PBEsol, 2 runs (243 to 244 atoms): 478 to 1,240 s each on 32 vCPUs (AMD EPYC, AMD EPYC 9755)."]}